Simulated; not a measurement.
{"formula": "VCoAs", "space_group": "P-62m", "property": "Bader charges", "method": {"name": "r²SCAN, with Bader's analysis of the density", "program": "our DFT code", "known_error": "In our tests on over 100 crystals, our DFT code's and VASP's mean charges of an element differed by 0.01 e in the median, and by about 0.3 e at most, in perchlorates, where our DFT code's match a calculation with all the electrons."}, "notes": ["Sites are numbered by element in the order of the structure's list, and are given only where an element's atoms differ by 0.05 e or more.", "A Bader charge is not an oxidation state: in a salt it's usually smaller, and in an alloy it also counts how the atoms share the space.", "Our own script averages the atoms' charges, and gives any maximum of the density on a bond between two like atoms of a non-metal or metalloid to those atoms.", "Electrons between the atoms, as in an electride, count as an atom's unless the density has a maximum there.", "The remaining notes are on the crystal's structure and ground state.", "r²SCAN puts the magnetic metals Cr, Fe and Co too low in energy beside many of their compounds, so one that has been made can seem unstable, most of all where that element is among its competing phases.", "r²SCAN can give a metal moments that are too large, or that the real one lacks, and can choose the wrong order.", "r²SCAN's large moments on V made several metals' volumes over 5% too large in our tests."], "caution": "The crystal's structure or ground state is in some doubt; see the notes after the results.", "values": {"mean_charges_e": {"V": 1.12, "Co": -0.14, "As": -0.98}, "charges_of_unlike_sites_e": {"As1": -0.78, "As2": -1.08}, "mean_basin_volumes_Å3": {"V": 10.3, "Co": 11.6, "As": 16.9}}, "structure": {"cell": {"a": 6.016, "c": 3.726}, "sites": [["V", "3f", 0.4155, 0, 0], ["Co", "3g", 0.7545, 0, 0.5], ["As", "1a", 0, 0, 0], ["As", "2d", "1/3", "2/3", 0.5]], "relaxed_in": "r²SCAN", "starting_structure": "a calculated one from the Alexandria database"}, "ground_state": {"method": "r²SCAN", "program": "our DFT code", "energy_above_hull_meV_per_atom": 28, "magnetic_order": "antiferromagnetic"}, "notes_on_the_results": {"notes": ["The remaining notes are on the crystal's structure and ground state.", "The crystal lies 28 meV per atom above another structure of this formula, one from the Materials Project in space group Pnma.", "A non-collinear magnetic order, of which none was calculated, is likely to be lower.", "In its magnetic order, a distortion strains the crystal by up to 0.3% and shifts atoms by up to 0.06 Å, which is averaged out in the structure that is given."]}, "run_times": {"this_property": ["Our DFT code, r²SCAN single point with Bader charges (18 atoms, 650 k-points, spin-polarised): 8.1 min on 16 vCPUs (Intel Xeon)."]}}